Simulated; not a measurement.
{"formula": "Hg3GeTe2F6", "space_group": "P-3m1", "property": "spin–orbit splittings at the band edges", "method": {"name": "r²SCAN with spin–orbit coupling", "program": "dft", "known_error": "In our tests on 11 semiconductors with no atom heavier than tellurium, r²SCAN's split-off energies were typically 5% under the measured ones (in Carrier and Wei, arXiv:cond-mat/0403409), while its gaps are usually too narrow, and its spin splittings have had only one test against measurement (Sakano et al., arXiv:1205.3005)."}, "notes": ["The bands, and so the gap, were made self-consistent with spin–orbit coupling, with no atom moved.", "The crystal has an inversion, which with time reversal keeps every level twofold, so no band's spins are split.", "Coordinates of k are in the reciprocal axes of the conventional cell.", "The remaining notes are on the crystal's structure and ground state.", "The gap of a halide in r²SCAN+rVV10 is typically 25 to 35% too narrow, by our tests."], "caution": "The crystal's structure or ground state is in some doubt; see the notes after the results.", "values": {"r²SCAN_gap_without_the_coupling_eV": 2.82, "r²SCAN_gap_with_the_coupling_eV": 2.76, "valence_top_at": "M", "conduction_bottom_at": "near k = (0, 0, 0.08)", "valence_spin_splitting_meV": 0, "valence_spin_splitting_coefficient_α_eV_Å": 0, "conduction_spin_splitting_meV": 0, "conduction_spin_splitting_coefficient_α_eV_Å": 0}, "structure": {"cell": {"a": 7.661, "c": 4.661}, "sites": [["Hg", "3e", 0.5, 0, 0], ["Ge", "1b", 0, 0, 0.5], ["Te", "2d", "1/3", "2/3", 0.3149], ["F", "6i", 0.1121, 0.8879, 0.2802]], "relaxed_in": "r²SCAN+rVV10", "starting_structure": "a calculated one, made by putting other elements into a structure from the Materials Project or the Crystallography Open Database and relaxing it with the learned potential PET-OMat"}, "ground_state": {"method": "r²SCAN+rVV10", "program": "dft", "energy_above_hull_meV_per_atom": 47, "magnetic_order": "none"}, "notes_on_the_results": {"notes": ["Without the coupling, neither edge is a threefold level that lies clear of the other bands, so no split-off energy is given.", "The remaining notes are on the crystal's structure and ground state.", "The crystal lies 47 meV per atom above another structure of this formula, one from Alexandria in space group C2/m."]}, "run_times": {"this_property": ["r²SCAN single point, 2 runs (12 atoms): 10 s (36 k-points) and 23 s (200 k-points) on 4 vCPUs (Intel Xeon).", "r²SCAN single point with band energies, 3 runs (12 atoms, 36 k-points): from 13 s (bands at 6 k-points) to 30 s (bands at 56 k-points) on 4 vCPUs (Intel Xeon), summing to 61 s.", "r²SCAN single point with band energies (12 atoms, 36 k-points, bands at 81 k-points): 11 s on 16 vCPUs (Intel Xeon).", "r²SCAN+SOC single point with band energies (12 atoms, 36 k-points, with a search for the band edges over many further k-points): 12 s on 16 vCPUs (Intel Xeon).", "Together these used 12 vCPU-minutes."]}}